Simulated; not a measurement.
{"formula": "Hf3TiS8", "space_group": "R-3m", "property": "band gap", "method": {"name": "HSE06, without phonons or spin–orbit coupling, but for the values that name the coupling", "program": "dft", "known_error": "In our tests on 150 semiconductors to which it gave 1 to 4 eV, HSE06 missed the measured gap by 0.3 eV on average, and was up to about 1 eV too narrow in ionic ones."}, "notes": ["The change that spin–orbit coupling makes to the gap is from HSE06 made self-consistent with it.", "In our tests on 16 gaps under 4 eV, HSE06 with the coupling was 0.2 eV narrower than measured on average, and it can be 1 eV narrower in an ionic crystal."], "values": {"band_gap_eV": 1.39, "gap_type": "direct", "valence_top_at": "Γ", "conduction_bottom_at": "Γ", "least_direct_gap_eV": 1.39, "band_gap_with_spin_orbit_eV": 1.31, "least_direct_gap_with_spin_orbit_eV": 1.31}, "structure": {"cell": {"a": 7.165, "c": 17.959}, "sites": [["Hf", "9d", 0.5, 0, 0.5], ["Ti", "3b", 0, 0, 0.5], ["S", "6c", 0, 0, 0.2476], ["S", "18h", 0.1615, 0.8385, 0.579]], "relaxed_in": "r²SCAN+rVV10", "starting_structure": "a calculated one from the Alexandria database"}, "ground_state": {"method": "r²SCAN+rVV10", "program": "dft", "energy_above_hull_meV_per_atom": 21, "band_gap_eV": 0.85, "band_gap_with_spin_orbit_eV": 0.78, "magnetic_order": "none"}, "notes_on_the_results": {"notes": ["The remaining notes are on the crystal's structure and ground state.", "The crystal's relaxation began in space group C2/m with 12 atoms in the primitive cell, and ended within 0.03 Å of the higher symmetry of space group R-3m."]}, "run_times": {"this_property": ["HSE06 single point with band energies (12 atoms, 60 k-points, bands at 7 k-points): 41 s on 16 vCPUs (AMD EPYC).", "HSE06 single point (12 atoms, 16 k-points): 12 s on 16 vCPUs (AMD EPYC).", "HSE06+SOC single point (12 atoms, 16 k-points): 46 s on 16 vCPUs (AMD EPYC).", "Together these used 26 vCPU-minutes."]}}